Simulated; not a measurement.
{"formula": "LaSc5Ir4", "space_group": "P4/mmm", "property": "optical response and colour of a metal", "method": {"name": "r²SCAN", "program": "dft", "known_error": "In our tests on 21 metals, its reflectance near 633 nm missed the measured one by 4 percentage points in the median, but by 19 to 28 in copper, TiN and AuAl₂, and in an earlier test by 38 in VN."}, "notes": ["The spectrum is that of independent particles, without local fields or spin–orbit coupling. The free electrons' damping isn't calculated, but taken as 0.1 eV. The transitions between bands are smeared by 0.1 eV, and their lifetimes, which would smooth peaks and dips, are left out.", "A reflectance is a flat surface's at normal incidence, and the colour is that of its mirror reflection in daylight. They and ε are means over polarisations. The film is free-standing and has that mean ε, and the sunlight is AM1.5G. The sphere is far smaller than the wavelength, and a value for a range is a mean over photon energy.", "r²SCAN misplaces the f levels of La, so the transitions from or to them are unreliable.", "The lowest plasmon is taken as the first energy at which ε₁ rises through zero with an ε₂ under 2, or under 5 if that zero is sharp. The strongest peak of energy loss can lie far higher. Over 8 eV ε₁ often grazes zero, so the plasmon can be many eV wide, and another zero could have counted. Its energy hasn't been tested against measurement."], "values": {"unscreened_plasma_energy_of_free_electrons_eV": 3.03, "least_unscreened_plasma_energy_over_polarisations_eV": 1.44, "polarisation_of_plasmon_and_onset": "across c", "lowest_plasmon_eV": 12.4, "interband_onset_eV": null, "reflectance_percent": {"450 nm": 45, "550 nm": 55, "633 nm": 62, "650 nm": 63}, "permittivity_at_633_nm": {"ε1": -7.8, "ε2": 16}, "interband_ε2": {"0.5 eV": 84, "0.75 eV": 87, "1 eV": 61, "1.25 eV": 39, "1.5 eV": 26, "2 eV": 15, "3 eV": 7.9, "5 eV": 16}, "plasmonic_quality_−ε1/ε2_at_633_nm": 0.49, "colour_CIELAB": {"L*": 79, "a*": 1, "b*": 11, "C*": 11}, "sunlight_absorbed_by_an_opaque_piece_percent": 38, "daylight_through_a_10_nm_film_percent": 32, "width_of_hyperbolic_range_eV": 0.0, "absorption_of_a_small_sphere_in_water_um2_per_um3": {"400 to 700 nm": 23, "700 to 1350 nm": 4.2}, "mean_interband_ε2_from_800_to_2500_nm": 60}, "structure": {"cell": {"a": 3.205, "c": 18.775}, "sites": [["La", "1a", 0, 0, 0], ["Sc", "1d", 0.5, 0.5, 0.5], ["Sc", "2h", 0.5, 0.5, 0.1553], ["Sc", "2h", 0.5, 0.5, 0.3272], ["Ir", "2g", 0, 0, 0.2377], ["Ir", "2g", 0, 0, 0.4132]], "relaxed_in": "r²SCAN", "starting_structure": "a calculated one from the Alexandria database"}, "ground_state": {"method": "r²SCAN", "program": "dft", "energy_above_hull_meV_per_atom": 41, "magnetic_order": "none"}, "notes_on_the_results": {"notes": ["The free electrons' plasma energy is 3.03 eV (3.6 across c and 1.4 along c). The plasmon is given for light polarised across c, where the crystal conducts best. That polarisation's ε₁ first rises through zero at 0.65 eV, but with an ε₂ of 73 that is too damped to count as a plasmon. The lowest zero that is sharp, or has little loss, is the plasmon at 12.40 eV.", "Up to 8 eV, the mean ε₂ of the transitions between bands has a local peak of 16 at 4.9 eV. For light polarised across c, the ε₂ of the transitions between bands is already over 1 at 0.3 eV, the lowest energy that is looked at, so no onset is given. A clear window, in which it stays under 1 just above the plasmon, is looked for only where the plasmon lies under 5 eV.", "Between 0.5 and 5 eV, a small sphere of it in water absorbs with its most prominent peak at 2.86 eV, where its cross-section for each volume is 35 μm² per μm³ and ε is −1.9 + 5.6i for the polarisation that absorbs most. The sphere's plasmon needs ε₁ near −3.5 and a small ε₂.", "From 0.3 eV, the lowest energy that is looked at, to 0.64 eV, ε₁ is negative for one polarisation and positive for another, and that is the widest of several such stretches. But to count as hyperbolic it has to be larger in size than ε₂ in both, and no such range is 0.05 eV wide. Within that stretch it comes nearest at 0.30 eV, where ε is −63 + 132i across c and 83 + 77i along c."]}, "run_times": {"this_property": ["r²SCAN single point with independent-particle optics (10 atoms, 392 k-points, 183 bands, k·p interpolation between the k-points): 3.2 min on 4 vCPUs (AMD EPYC)."]}}